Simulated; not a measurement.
{"formula": "LaH2", "space_group": "Fm-3m", "property": "relaxed structure and ground state", "method": {"name": "revPBE", "program": "dft", "in_general": "The crystal is relaxed with density functional theory in a plane-wave PAW code, using revPBE, a GGA functional, with spin. DFT starts from a learned potential's guess (PET-MAD or PET-OMat) where that lies near the starting structure, and from the starting structure too where the guess goes far. A few collinear magnetic orders are tried wherever a moment survives, and the relaxation keeps the starting symmetry unless such an order lowers it. All this is at 0 K, for perfectly ordered crystals, without zero-point energy, spin–orbit coupling, a Hubbard U or long-range dispersion forces."}, "values": {"volume_Å3_per_atom": 15.38, "density_g_per_cm3": 5.07, "formation_energy_eV_per_atom": -0.562, "band_gap_eV": 0.0, "magnetic_order": "none"}, "structure": {"cell": {"a": 5.693}, "sites": [["La", "4a", 0, 0, 0], ["H", "8c", 0.25, 0.25, 0.25]], "relaxed_in": "revPBE", "starting_structure": "a measured one from the Crystallography Open Database", "before_relaxation": {"space_group": "Fm-3m", "cell": {"a": 5.658}, "sites": [["La", "4a", 0, 0, 0], ["H", "8c", 0.25, 0.25, 0.25]]}}, "measured": ["Measured at an unlisted temperature: a = 5.658 Å (Zeitschrift für Physikalische Chemie (Frankfurt Am Main) 114, 45, 1979; COD 1538926). The relaxed volume is 1.9% larger."], "notes_on_the_results": {"notes": ["Relaxed LaH₂: space group Fm-3m, 3 atoms in the primitive cell, 15.38 Å³ per atom, 5.07 g/cm³", "Neighbours: La has 8 H at 2.47 Å and 12 La at 4.03 Å [LaH₈ cube]. H has 4 La at 2.47 Å.", "Formation energy: −0.562 eV per atom, from double hcp La (space group P6_3/mmc) and H₂ molecules.", "Magnetism: no moments. No lower state came from starting with parallel or opposed spins.", "Band gap (revPBE): none, so it is a metal. The density of states at the Fermi level, averaged over about 0.1 eV, is 0.34 per eV per atom."]}, "run_times": {"this_calculation": ["revPBE single point, 8 runs: from 3 s (3 atoms, 9×9×9 k-mesh, light settings) to 6 s (6 atoms, 432 k-points, spin-polarised, light settings) on 4 vCPUs, summing to 36 s.", "revPBE relaxation, 2 runs (3 atoms): 4 s (9×9×9 k-mesh, 4 steps) and 6 s (17×17×17 k-mesh, 3 steps) on 4 vCPUs.", "revPBE single point with band energies (3 atoms, 1,024 k-points, bands at 145 k-points): 4 s on 4 vCPUs (Intel Xeon).", "Together these used 3.3 vCPU-minutes."]}}